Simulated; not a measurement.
{"film": "amorphous Ga–Zn oxide (Ga:Zn = 5:1)", "defect": "an oxygen vacancy", "method": "Plane-wave PAW DFT in VASP 6.6.1, with the potentials In_d, Ga_d_GW, Zn, O and H, at 450 eV, in a periodic amorphous cell of about 72 metal atoms, made self-consistent at the one k-point (¼, ¼, ¼). Each run begins with a rough one in PBEsol, which in a charged cell gives a BRMIX warning, as it starts from neutral atoms. Every run is a single point at a structure that r²SCAN relaxed in our DFT code, in a cell that a learned potential had quenched. A defect's structure is a minimum from a search about one site. It needn't be the lowest there, nor its charge the stable one. The cell has one defect for about 100 O, and a uniform background cancels any charge. Its O are matched to the perfect film's by the least movement, which also names any vacant site, and a distance from the defect is from the nearest of that site and its H. r²SCAN and LAK are meta-GGAs, and HSE06 is a screened hybrid. A quadrupole coupling, as NMR sees it, is C_Q = eQV_zz/h, where V_zz is the largest principal value in size of the electric field gradient at the nucleus, with the atoms at rest and no spin. η is that tensor's asymmetry, from 0 to 1, and near 1 the sign of C_Q means little. Q is 2.85783 for ²H, −25.58 for ¹⁷O, 772 for ¹¹⁵In, 107 for ⁷¹Ga and 122 for ⁶⁷Zn, in mb (Pyykkö, Mol. Phys. 116, 1328, 2018), the last good to 8%. The cores are frozen, so their polarisation is left out. The atoms described are any H, any hydroxyl's O, the nearest metal to any H on metal and, where electrons are trapped, the nearby metal or pair of metals whose spheres gain most s electrons in r²SCAN. Beside an H, those must also match the metals that hold the electrons in our DFT code. If that leaves no O or no metal, the most changed one is added, which is that within 4 Å whose 1s level the defect moves most, up or down. In, Ga and Zn count as bonded to O within 2.65, 2.35 and 2.5 Å, and to H within 2.45, 2.2 and 2.25, and H to O within 1.3.", "film's_making": "The film is modelled by 8 cubic, periodic and stoichiometric cells of 174 atoms, with no surface and no hydrogen of their own. A learned potential cooled each from a melt, at 10 K/ps from 1,900 to 700 K, at no pressure. r²SCAN relaxed the cells to zero pressure, though a cube keeps a shear stress of about 1 GPa, and aged them: it put a vacancy (neutral, and +2) or a proton at each O, or a hydride beside each metal atom, relaxed, undid that and relaxed again, and kept any form that was over 0.04 eV lower with no O–O or metal–metal bond. A wider search can still find lower ones. A sputtered or ALD film isn't made so, and its structure may differ.", "known_errors": "Against PySCF's r²SCAN with all electrons in 11 small molecules, the gradients at In, Ga and Zn were on average 10 to 12% too small with the usual potentials, and 2 to 4% with semicore ones, which free the next s and p shells. With either they were about 4% too small at O, and 3% too large at H. In four cells of amorphous InGaZnO₄, semicore potentials raised In's by 10%, Ga's by 9% and Zn's by 4%. No value here is corrected for that. In five defects' cells with the usual potentials, a cutoff of 600 eV or four k-points moved an element's in r²SCAN by under 1% on average. No larger cell was tried, and no second code has repeated a film.", "lab_check": "Against seven measured couplings of Zn, Ga and O in crystalline oxides and hydroxides, r²SCAN's median miss was 20%, which misses our bar of 15%, LAK's 20% and HSE06's 18%. r²SCAN's were 20 to 26% too small at three Ga, 43% at the one Zn, and up to 17% too large at three O. With semicore potentials, which we tried afterwards, its median miss was 18%. We found none at In or H, or in a film.", "series": "Quadrupole couplings: oxygen vacancies in amorphous Ga–Zn oxide (Ga:Zn = 5:1)", "cell": {"name": "cell 4, site 130", "atoms_with_no_defect": "Ga60 Zn12 O102", "side_Å": 12.78, "film's_density_g/cm³": 5.2}, "charge": "+2", "metals_about_the_vacant_site_in_the_perfect_film": "Ga3", "atoms_within_4_Å_of_the_defect_or_described_below,_by_their_numbers_in_this_cell,_xyz_in_Å": "the vacant site: 0.00 0.00 0.00; O 76: -0.65 0.94 0.85; Ga 27: -2.02 -0.19 0.14; Ga 44: 1.67 -1.31 -0.55; Ga 55: 0.48 0.23 2.13; O 129: 1.28 -1.21 1.32; O 74: 0.52 -2.52 -1.27; O 86: 2.13 -0.24 -2.05; O 139: -2.27 -1.80 -0.77; Ga 20: -0.38 2.89 0.96; O 159: -3.03 0.60 -1.12; O 156: 1.41 2.94 0.47; O 118: -2.81 -0.58 1.77; O 120: -0.82 0.52 -3.28; Ga 52: 0.98 0.12 -3.41; O 150: -0.73 0.22 3.49; O 160: 0.66 2.67 -2.29; O 144: 1.81 1.28 2.84; O 94: -1.65 3.33 -0.25; Zn 66: -1.22 -3.38 -1.27; Ga 24: -2.41 0.75 2.89; Zn 63: 3.00 2.09 1.25; O 166: 3.36 -1.94 -0.25; O 106: 3.78 1.03 -0.19; Ga 33: -1.00 2.38 -3.04", "about_this_form": ["A wider search in r²SCAN has since found a lower form at this site and charge."], "nuclei": [{"nucleus": "¹⁷O of atom 76", "is": "the most changed O within 4 Å", "neighbours_(and_how_many_O_each_metal_has)": "Ga at 1.85 Å (4 O), Ga at 1.92 Å (4 O), Ga at 1.97 Å (4 O)", "from_the_defect_Å": 1.42, "in_the_perfect_film": "Ga at 1.80 Å (4 O), Ga at 1.85 Å (5 O), Ga at 1.88 Å (5 O)", "moved_from_there_Å": 1.25, "in_the_perfect_film_in_r²SCAN": {"C_Q_MHz": 4.61, "η": 0.56}, "C_Q_MHz": {"r²SCAN": 5.25, "LAK": 4.95, "HSE06": 5.39}, "η": {"r²SCAN": 0.74, "LAK": 0.76, "HSE06": 0.72}}, {"nucleus": "⁷¹Ga of atom 55", "is": "the most changed metal within 4 Å", "neighbours": "O at 1.83, 1.83, 1.84 and 1.85 Å; nearest metal Ga at 3.03 Å", "from_the_defect_Å": 2.19, "in_the_perfect_film": "O at 1.87, 1.88, 1.91, 1.92 and 2.03 Å; nearest metal Ga at 2.81 Å", "moved_from_there_Å": 0.16, "in_the_perfect_film_in_r²SCAN": {"C_Q_MHz": -21.2, "η": 0.45}, "C_Q_MHz": {"r²SCAN": 19.8, "LAK": 19.7, "HSE06": 20.3}, "η": {"r²SCAN": 0.26, "LAK": 0.25, "HSE06": 0.25}}], "other_atoms_within_4_Å": {"columns": "the atom (and its neighbours), its distance from the defect in Å, C_Q in MHz in the perfect film in r²SCAN, the same here in r²SCAN, LAK and HSE06, and η here in r²SCAN", "rows": ["Ga 27 (4 O) 2.03 9.1 22.0 22.0 22.9 0.64", "Ga 44 (4 O, was 5 O) 2.19 11.5 22.2 22.1 22.9 0.48", "O 129 (Ga3) 2.19 5.20 6.37 5.94 6.60 0.31", "O 74 (Ga2Zn) 2.87 4.68 5.13 4.70 5.34 0.70", "O 86 (Ga2Zn2) 2.96 2.72 3.59 3.42 3.71 0.90", "O 139 (Ga2Zn) 2.99 5.30 5.35 5.07 5.48 0.46", "Ga 20 (4 O) 3.07 13.5 -23.6 -23.7 -24.9 0.81", "O 159 (Ga3) 3.28 5.41 4.34 3.96 4.54 0.90", "O 156 (Ga2Zn) 3.30 5.65 5.98 5.52 6.21 0.36", "O 118 (Ga2Zn) 3.37 5.19 5.18 4.78 5.37 0.14", "O 120 (Ga3) 3.42 5.52 4.83 4.47 5.03 0.19", "Ga 52 (4 O) 3.55 25.5 21.2 21.4 21.7 0.88", "O 150 (Ga3) 3.57 5.15 5.82 5.46 6.00 0.19", "O 160 (Ga3) 3.58 -4.35 -3.81 -3.61 -3.92 0.92", "O 144 (Ga2Zn2) 3.61 -2.32 -2.65 -2.54 -2.77 0.56", "O 94 (Ga2, was Ga3) 3.72 5.75 4.93 4.64 5.12 0.91", "Zn 66 (4 O) 3.81 45.1 46.2 47.3 46.5 0.34", "Ga 24 (4 O, was 5 O) 3.84 -8.6 33.5 33.4 34.4 0.52", "Zn 63 (5 O) 3.86 -13.0 -11.7 -11.9 -11.8 0.72", "O 166 (Ga3) 3.89 4.07 4.74 4.46 4.90 0.05", "O 106 (GaZn2) 3.92 5.18 5.22 4.80 5.42 0.49", "Ga 33 (4 O, was 5 O) 3.99 -20.5 -26.5 -26.7 -27.7 0.58"]}, "run_times": ["r²SCAN ground state, with core levels and field gradients, in VASP, 2 runs (173 to 174 atoms): 527 to 705 s each on 16 vCPUs (AMD EPYC, Intel Xeon).", "LAK ground state, with core levels and field gradients, in VASP (173 atoms): 1,224 s on 16 vCPUs (AMD EPYC).", "HSE06 ground state, with core levels and field gradients, in VASP (173 atoms): 3,460 s on 16 vCPUs (AMD EPYC)."]}